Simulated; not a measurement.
{"material": "amorphous SiO₂/largely crystalline HfO₂ with an oxide layer of 50% Ga and 50% Lu", "family": "dipole layers between amorphous silica and largely crystalline hafnia", "design": {"dopant": "Ga", "codopant": "Lu", "share": 50}, "added_cations_1e14_per_cm2": {"Ga": 3.63, "Lu": 3.63}, "method": "Learned potentials made this structure. NEP89 quenched the two films, and PET-MAD relaxed them, and then, with every mass set to 25 u, melted the middle of the stack at 5000 K, held it at 3200 K for 4.5 ps, cooled it to 1400 K in 9 ps and then to 100 K, and relaxed it. r²SCAN at 500 eV (PAW, Γ point, dipole correction) then relaxed it for up to 12 steps, towards 0.12 eV/Å. Atoms tagged 0 stayed where the potentials put them, and those tagged 2 moved as one body. The undoped stacks' and crystalline oxides' values were calculated beforehand in the DFT code, with the same PAW files. A threshold shift is the vacuum step of a blank, which is the same stack with a layer of HfO₂, less this stack's.", "check_against_measurements": "This method missed its check: for six elements, differences between mean shifts were 0.32 V off, where 0.25 was allowed and predicting no change gives 0.44. That supports a large change's direction, and not its size. The other quantities are unchecked. No measured shift was compared for Ga. No measured shift was compared for Lu.", "limits": "There is no silicon channel, gate metal or fixed charge, and the layer was put at the interface by hand. The potentials have no explicit long-range electrostatics. PET-MAD's energies favour large dipoles more than r²SCAN's do, so it probably exaggerates differences between layers. The slab's free faces can set its gap. The melt's height is fixed by an assumed volume for each oxide, which the added thickness mostly repeats.", "note": "This is one small glass. Its step scatters from glass to glass by 0.6 to 1.2 V, depending on the layer, so only the mean of many is a prediction. A state's shares are as the DFT code divides it among the atoms, and another division would give other shares.", "zero_of_the_shifts": "The blank only adds HfO₂ to HfO₂, which should shift nothing, yet its vacuum step lies 0.26 ± 0.05 V from that of the stack with no layer, for an unknown cause. So the zero of these shifts is unsure by about that much, and those from the blank were mostly more negative than the measured ones.", "threshold_shift_of_all_cells_V": {"mean": 0.022, "standard_error": 0.071, "cells": 127, "mean_from_the_stack_with_no_layer": 0.288}, "r2SCAN": {"vacuum_step_hafnia_less_silica_eV": -3.181, "slab_gap_eV": 3.275, "highest_filled_state_shares": {"O": 0.92, "Si": 0.03, "Hf": 0.0, "Ga": 0.0, "Lu": 0.04}, "lowest_empty_state_shares": {"O": 0.43, "Si": 0.0, "Hf": 0.57, "Ga": 0.0, "Lu": 0.0}, "threshold_shift_V": 2.091, "largest_force_left_eV_per_angstrom": 0.096, "dopants": {"Ga": {"effective_coordination_number": 4.11, "oxygen_bond_angstrom": 1.863, "share_of_its_oxygens_on_Si": 0.6, "share_of_its_oxygens_on_Hf": 0.4}, "Lu": {"effective_coordination_number": 5.09, "oxygen_bond_angstrom": 2.204, "share_of_its_oxygens_on_Si": 0.67, "share_of_its_oxygens_on_Hf": 0.48}}, "Si_O_Si_bridges": 39, "oxygens_on_one_Si": 18, "O_O_bonds": 0}, "structure_from_the_learned_potentials": {"cell_angstrom": [10.5, 10.5, 29.0], "elements": "O O O Si O O Si Si O O O O O O Si O O Si Si O O O Si O O Si Si Si Si O O O Si Si O O O O O O O O O Si O Si O O O O O O Si Si Si O Si O Si O Si O O Si O Si Si O O O O O O O Hf Hf O O O Hf O O O Hf O Hf Hf O O O O Hf O Hf O O Hf O Hf O Hf O O Hf O Hf O O O O O O Hf O O O O Hf Hf Hf O O O O O Hf O Hf O O O Hf Hf Hf O O Hf O Hf O O O O O O O O O O Ga Lu Ga Ga O O O O Lu Lu Lu Ga O O O", "tags": "01010100010011000111100111110000001010000111001100110011100000001111001121211112211112222111111121111222212212222111221122211112121121122122112111111111111111111111", "positions_angstrom": [[1.491, 1.993, 8.823], [2.86, 3.748, 10.492], [9.067, 2.102, 5.317], [6.772, 9.008, 10.727], [9.126, 8.83, 7.474], [3.952, 5.066, 12.53], [10.117, 4.784, 8.198], [3.852, 3.66, 6.486], [1.049, 8.034, 7.541], [5.618, 8.391, 9.806], [8.272, 7.332, 5.474], [5.706, 0.946, 8.044], [7.189, 2.187, 9.7], [0.348, 10.111, 9.014], [5.2, 6.271, 7.1], [8.322, 10.027, 5.279], [3.523, 3.583, 8.046], [0.604, 1.004, 9.789], [2.786, 10.382, 14.176], [3.798, 0.624, 15.175], [0.316, 8.302, 12.046], [2.605, 4.09, 5.573], [10.39, 8.672, 8.477], [1.474, 0.674, 11.174], [9.581, 6.07, 11.799], [6.902, 2.904, 11.096], [7.141, 1.927, 13.98], [9.559, 4.541, 11.283], [1.323, 4.971, 5.948], [8.034, 4.657, 5.67], [4.728, 7.453, 6.094], [4.507, 6.543, 8.548], [7.152, 0.854, 8.795], [3.943, 8.838, 6.39], [3.108, 7.895, 10.466], [4.949, 4.838, 6.396], [10.164, 4.575, 9.79], [9.481, 3.463, 7.494], [6.614, 1.457, 5.598], [8.233, 0.871, 7.576], [0.058, 4.29, 5.208], [7.455, 10.119, 9.777], [3.309, 9.984, 12.667], [4.128, 7.964, 9.24], [1.112, 4.947, 7.576], [1.286, 8.006, 5.929], [6.91, 1.859, 12.353], [3.828, 1.43, 9.808], [4.82, 10.1, 5.964], [6.773, 6.34, 7.361], [8.042, 4.026, 11.352], [10.005, 7.654, 9.662], [9.26, 3.594, 5.877], [5.319, 1.043, 6.453], [2.933, 2.675, 9.241], [4.551, 8.323, 16.365], [4.019, 3.681, 11.639], [9.29, 6.03, 7.559], [9.034, 8.709, 5.85], [0.013, 8.662, 5.2], [8.076, 6.075, 6.478], [2.578, 8.879, 5.54], [1.52, 6.485, 5.451], [8.101, 0.973, 5.953], [8.075, 8.145, 11.385], [3.504, 5.256, 14.065], [9.642, 7.596, 11.232], [9.8, 1.583, 10.511], [3.565, 8.89, 7.969], [4.25, 2.17, 6.057], [6.163, 9.45, 12.151], [6.294, 3.086, 14.67], [6.896, 5.455, 23.093], [0.832, 2.416, 18.114], [4.183, 5.692, 23.193], [3.107, 9.16, 19.052], [1.92, 6.94, 19.918], [1.692, 0.417, 19.571], [10.068, 5.123, 18.345], [4.3, 1.789, 23.232], [8.207, 0.34, 23.235], [4.443, 5.891, 15.263], [8.719, 2.459, 18.104], [7.945, 9.05, 19.163], [1.574, 1.006, 14.095], [6.965, 7.382, 22.407], [1.401, 3.648, 21.624], [5.262, 7.405, 23.626], [10.481, 3.572, 23.212], [7.231, 4.046, 19.841], [2.36, 5.914, 17.436], [10.038, 1.315, 19.24], [9.45, 7.538, 19.086], [2.867, 7.397, 15.895], [8.44, 1.499, 20.765], [8.782, 2.178, 14.094], [9.558, 9.162, 23.028], [4.785, 2.639, 19.371], [3.462, 5.599, 19.12], [1.927, 8.493, 17.547], [5.856, 7.189, 17.565], [8.024, 8.14, 23.8], [8.31, 6.265, 21.262], [9.174, 5.192, 22.787], [5.691, 2.038, 21.8], [2.993, 2.032, 18.71], [2.714, 2.198, 22.151], [4.894, 5.479, 21.378], [5.013, 5.235, 17.907], [2.329, 5.104, 22.63], [2.978, 0.081, 23.392], [8.483, 9.096, 21.318], [6.385, 3.96, 21.645], [4.299, 7.532, 18.951], [3.25, 9.515, 21.064], [2.459, 3.897, 19.815], [10.257, 6.852, 23.273], [4.173, 9.019, 22.862], [6.67, 2.124, 18.95], [8.295, 5.83, 19.258], [4.631, 3.739, 23.707], [5.491, 0.1, 23.353], [8.018, 3.379, 22.691], [7.803, 7.631, 14.674], [9.065, 4.706, 15.499], [0.605, 6.997, 18.077], [3.973, 0.191, 18.209], [9.385, 1.884, 22.57], [9.152, 10.118, 13.124], [0.206, 0.434, 23.18], [9.479, 10.137, 18.551], [7.566, 9.255, 13.569], [6.827, 0.199, 21.727], [10.032, 3.6, 17.106], [10.416, 7.061, 16.269], [2.877, 7.432, 23.088], [1.687, 0.302, 21.659], [10.4, 3.694, 12.445], [1.293, 6.909, 21.881], [5.798, 8.853, 21.459], [0.369, 1.928, 21.07], [0.08, 5.193, 21.23], [0.835, 8.878, 21.996], [6.674, 0.196, 19.607], [6.858, 7.254, 19.388], [3.218, 2.606, 16.876], [2.315, 8.894, 14.631], [2.35, 6.411, 14.038], [0.626, 3.177, 15.425], [3.293, 0.908, 11.458], [2.292, 7.999, 12.357], [9.798, 3.719, 14.171], [8.727, 6.543, 15.756], [3.283, 3.785, 14.681], [6.815, 0.395, 14.626], [7.601, 6.097, 17.244], [5.502, 3.691, 11.007], [10.28, 1.199, 12.534], [5.431, 10.489, 16.445], [5.01, 3.754, 16.173], [2.303, 2.34, 15.224], [6.104, 1.94, 17.122], [3.757, 2.336, 12.506], [6.857, 9.006, 17.444]]}, "structure_after_r2SCAN": {"cell_angstrom": [10.5, 10.5, 29.0], "elements": "O O O Si O O Si Si O O O O O O Si O O Si Si O O O Si O O Si Si Si Si O O O Si Si O O O O O O O O O Si O Si O O O O O O Si Si Si O Si O Si O Si O O Si O Si Si O O O O O O O Hf Hf O O O Hf O O O Hf O Hf Hf O O O O Hf O Hf O O Hf O Hf O Hf O O Hf O Hf O O O O O O Hf O O O O Hf Hf Hf O O O O O Hf O Hf O O O Hf Hf Hf O O Hf O Hf O O O O O O O O O O Ga Lu Ga Ga O O O O Lu Lu Lu Ga O O O", "tags": "01010100010011000111100111110000001010000111001100110011100000001111001121211112211112222111111121111222212212222111221122211112121121122122112111111111111111111111", "positions_angstrom": [[1.491, 1.993, 8.823], [2.759, 3.873, 10.439], [9.067, 2.102, 5.317], [6.69, 9.078, 10.729], [9.126, 8.83, 7.474], [3.893, 5.388, 12.351], [10.117, 4.784, 8.198], [3.852, 3.66, 6.486], [1.049, 8.034, 7.541], [5.55, 8.393, 9.857], [8.272, 7.332, 5.474], [5.706, 0.946, 8.044], [7.132, 2.204, 9.695], [0.384, 10.1, 9.024], [5.2, 6.271, 7.1], [8.322, 10.027, 5.279], [3.523, 3.583, 8.046], [0.607, 1.0, 9.78], [2.609, 10.824, 14.185], [3.537, 1.156, 15.214], [0.098, 8.537, 12.073], [2.605, 4.09, 5.573], [10.39, 8.672, 8.477], [1.46, 0.684, 11.203], [9.496, 6.202, 11.818], [6.81, 3.083, 10.981], [6.994, 2.368, 13.935], [9.483, 4.702, 11.23], [1.323, 4.971, 5.948], [8.034, 4.657, 5.67], [4.728, 7.453, 6.094], [4.507, 6.543, 8.548], [7.152, 0.854, 8.795], [3.943, 8.838, 6.39], [3.023, 7.997, 10.426], [4.949, 4.838, 6.396], [10.184, 4.668, 9.793], [9.481, 3.463, 7.494], [6.614, 1.457, 5.598], [8.233, 0.871, 7.576], [0.058, 4.29, 5.208], [7.438, 10.111, 9.749], [3.336, 10.344, 12.793], [4.094, 7.967, 9.232], [1.112, 4.947, 7.576], [1.286, 8.006, 5.929], [6.807, 2.154, 12.325], [3.836, 1.563, 9.868], [4.82, 10.1, 5.964], [6.773, 6.34, 7.361], [7.964, 4.202, 11.177], [9.935, 7.714, 9.69], [9.26, 3.594, 5.877], [5.319, 1.043, 6.453], [2.895, 2.74, 9.24], [4.495, 8.875, 16.158], [3.953, 3.947, 11.553], [9.29, 6.03, 7.559], [9.034, 8.709, 5.85], [0.013, 8.662, 5.2], [8.076, 6.075, 6.478], [2.578, 8.879, 5.54], [1.52, 6.485, 5.451], [8.101, 0.973, 5.953], [7.938, 8.221, 11.416], [3.442, 5.735, 13.852], [9.504, 7.73, 11.247], [9.793, 1.624, 10.442], [3.565, 8.89, 7.969], [4.25, 2.17, 6.057], [6.057, 9.706, 12.072], [6.139, 3.575, 14.529], [6.823, 6.174, 22.99], [0.776, 3.088, 18.082], [4.111, 6.411, 23.09], [2.972, 9.772, 18.968], [1.86, 7.682, 19.81], [1.552, 1.052, 19.482], [10.018, 5.795, 18.243], [4.227, 2.508, 23.129], [8.135, 1.059, 23.132], [4.398, 6.384, 15.033], [8.654, 3.144, 18.025], [7.847, 9.727, 19.058], [1.434, 1.458, 13.971], [6.892, 8.101, 22.304], [1.329, 4.367, 21.521], [5.189, 8.124, 23.523], [10.408, 4.291, 23.109], [7.145, 4.737, 19.742], [2.241, 6.554, 17.304], [9.955, 1.975, 19.155], [9.361, 8.234, 18.952], [2.833, 7.906, 15.731], [8.372, 2.193, 20.679], [8.622, 2.568, 14.128], [9.485, 9.881, 22.925], [4.691, 3.321, 19.26], [3.37, 6.284, 18.967], [1.855, 9.121, 17.419], [5.822, 7.82, 17.421], [7.951, 8.859, 23.696], [8.238, 6.984, 21.159], [9.101, 5.91, 22.684], [5.618, 2.757, 21.696], [2.9, 2.68, 18.612], [2.641, 2.917, 22.048], [4.821, 6.198, 21.275], [4.894, 5.901, 17.737], [2.257, 5.823, 22.527], [2.906, 0.8, 23.289], [8.41, 9.814, 21.215], [6.313, 4.679, 21.542], [4.232, 8.207, 18.779], [3.176, 10.225, 20.971], [2.38, 4.61, 19.722], [10.184, 7.57, 23.17], [4.1, 9.738, 22.759], [6.578, 2.812, 18.838], [8.254, 6.497, 19.162], [4.558, 4.458, 23.604], [5.419, 0.818, 23.25], [7.946, 4.098, 22.588], [7.488, 8.091, 14.745], [9.047, 5.228, 15.378], [0.491, 7.695, 17.904], [3.85, 0.821, 18.152], [9.312, 2.603, 22.466], [8.957, 10.449, 13.15], [0.133, 1.153, 23.077], [9.354, 10.83, 18.43], [7.328, 9.692, 13.594], [6.755, 0.918, 21.624], [9.991, 4.239, 17.034], [10.268, 7.676, 16.126], [2.804, 8.151, 22.985], [1.614, 1.021, 21.556], [10.28, 3.839, 12.403], [1.22, 7.628, 21.778], [5.725, 9.572, 21.356], [0.295, 2.651, 20.972], [0.0, 5.914, 21.12], [0.762, 9.597, 21.892], [6.597, 0.902, 19.516], [6.791, 7.911, 19.261], [3.138, 3.226, 16.79], [2.048, 9.387, 14.65], [2.34, 6.944, 13.828], [0.533, 3.605, 15.381], [3.261, 1.191, 11.526], [2.128, 8.503, 12.201], [9.691, 4.056, 14.126], [8.622, 7.039, 15.643], [3.116, 4.332, 14.579], [6.596, 0.87, 14.603], [7.537, 6.647, 17.18], [5.42, 3.892, 10.872], [10.167, 1.462, 12.49], [5.287, 11.098, 16.41], [4.9, 4.352, 16.028], [2.228, 2.816, 15.107], [6.013, 2.565, 17.032], [3.697, 2.669, 12.522], [6.733, 9.681, 17.364]]}, "run_times": ["melt and quench of 2 cells with the learned potential PET-MAD, 64 runs (164 atoms): 2,019 to 6,539 s each on 4 vCPUs (AMD EPYC, Intel Xeon).", "r²SCAN relaxation, 128 runs (164 atoms): 152 to 1,283 s each on 16 vCPUs (AMD EPYC, Intel Xeon).", "HSE06 single point, 3 runs (164 atoms): 629 to 732 s each on 16 vCPUs (AMD EPYC)."]}